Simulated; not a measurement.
{"formula": "Rb2NpI5Cl", "space_group": "I4mm", "property": "magnetic ground state among collinear orders", "method": {"name": "r²SCAN+rVV10", "program": "dft", "known_error": "On compounds of Ce, Yb and the actinides in our tests, it told rightly whether a magnet has a net moment or is an antiferromagnet in 29 of 41, and gave moments to 30 of 43 that have no magnetic order."}, "notes": ["The moments are spins alone, and a site's is that within a sphere whose radius is about 0.4 of its atom's shortest bond.", "A label such as I1 counts that element's sites, in the structure's order.", "A partly filled 5f shell has several states in r²SCAN, and a calculation can end in one that is up to 0.1 eV per atom above the lowest, with another gap and another ranking of the magnetic orders.", "The moments on neptunium are the spins alone, without the orbital moment, which opposes the spin and is usually as large or larger. The real moments on neptunium, and their order, may be quite different, or they may vanish.", "r²SCAN puts the filled 5f levels of neptunium too high and the empty ones too low, so the real gap may be much wider than r²SCAN's, as it was by 1.5 to 2 eV in our tests of three dioxides.", "The ground state leaves out spin–orbit coupling, which may narrow its gap."], "caution": "Some of these results are doubtful; see the notes after them.", "structure": {"cell": {"a": 8.351, "c": 10.965}, "sites": [["Rb", "4b", 0, 0.5, 0], ["Np", "2a", 0, 0, 0.243], ["I", "2a", 0, 0, 0.5121], ["I", "8c", 0.2536, 0.2536, 0.2526], ["Cl", "2a", 0, 0, 0.0094]], "relaxed_in": "r²SCAN+rVV10", "starting_structure": "a calculated one from the Alexandria database"}, "values": {"magnetic_order": "antiferromagnetic", "kind_of_order_is_decided_in_this_method": true, "net_moment_μB_per_formula_unit": 0.0, "site_moments_μB": {"Np": [2.94, -2.94], "I1": [0.04, -0.04], "I2": [0.03, -0.03]}, "list_of_orders": [{"order": "the ground state's order (spins opposed in all of the Np–Np pairs at 8.04 Å)", "energy_meV_per_magnetic_atom": -1.9}, {"order": "spins opposed in half of the Np–Np pairs at 8.04 Å", "energy_meV_per_magnetic_atom": -1.6}, {"order": "parallel spins", "energy_meV_per_magnetic_atom": 0}]}, "ground_state": {"method": "r²SCAN+rVV10", "program": "dft", "energy_above_hull_meV_per_atom": 27}, "notes_on_the_results": {"notes": ["By their coarse meshes of k-points, the list's energies can be several meV off.", "Spins are opposed in all of the Np–Np pairs at 8.06 Å and in none at 8.35 Å. The spins form alternating (001) layers, 5.5 Å apart. With its spins parallel, the net moment is 3.00 μB per formula unit, which counts the spin outside the spheres too. The spins lie 8.0 Å or more apart and hardly couple, so they would be paramagnetic at all but the lowest temperatures.", "This is the lowest state found from five collinear starts. The list's distances and energies, per Np, are from rougher runs with fewer k-points, on the structure relaxed from parallel spins. With the two compared states relaxed and with the full k-points, this state lies 1.8 meV per Np below parallel spins.", "Its bands and formation energy have no values with spin–orbit coupling, since the further runs for that didn't find the crystal's gap again, even without the coupling.", "The sizes of their spin moments in μB with the coupling, and in brackets without it, are: Np 2.80 (3.10)."]}}